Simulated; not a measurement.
{"property": "binding of a point defect to a dislocation", "host": "InP", "host_structure": "zinc-blende", "dislocation": "Lomer edge dislocation", "burgers_vector": "1/2⟨110⟩, 4.18 Å long", "line": "⟨110⟩", "glide_plane": "{001}", "core": "P core", "form": "5/7 ring (rings as seen along the line)", "defect": "Ge in place of In", "series": ["Substitutes for In, and its vacancy, at the Lomer edge dislocation (P core) in InP, by defect", "Ge in place of In at the dislocations of InP, by dislocation"], "definition": "The defect's energy in the perfect crystal less that at its best place found at the core, each over the same cell without it, so that a positive value means attraction. The defect is defined by the atoms added and removed, and may take any shape. The main value has the Fermi level at the middle of each method's own gap, and on each side the charge that HSE06 makes stable there, among those found. The cores' own bands keep their filling.", "cell": "A periodic cell of 560 atoms, 16.7 Å long along the line, has two straight dislocations of opposite sign. Each lies 21 Å from the nearest other, and the cell was strained to cancel its mean stress, except along the line. The two cores are chemically unlike, and can carry opposite charges, which shifts each one's electrostatic potential. One dislocation takes the defect.", "method": "Plane-wave PAW DFT in our DFT code, at 0 K, with no vibrations or spin–orbit coupling. Every run has a cutoff of 330 eV (the middle of its fade, and below the program's default for many elements) and Gaussian smearing of 0.01 eV. r²SCAN relaxed the structures, at its own lattice. The values in HSE06 and a dielectric-dependent r²SCAN hybrid (10.3% exact exchange, which is 1/ε∞ in r²SCAN) are single points on those. Each supercell's energy follows our DFT code's search for lower electronic states, magnetic ones included. The reference is a perfect supercell of 576 atoms with the same length along the line. Forces are under 0.02 eV/Å, at the k-point (¼, ¼, ¼). Charged cells have Kumagai and Oba's correction, with r²SCAN's static permittivity (a mean of 12.7), and the two cells are aligned by the potential at the atoms farthest from the cores. A charge counts only where our own test finds its carriers bound to the defect, and not spread through the cell or along a core. A carrier that only a hybrid's own relaxation would trap is missed.", "search": "At the core the learned potential PET-MAD made 55 relaxations, from unlike sites and from random leaps. At each charge of the main search another learned potential relaxed 34 starts. DFT relaxed 13 structures: the lowest of those and some sites picked for their strain or bonding, and at other charges its own lowest and some with a bond opened. The perfect crystal was searched likewise, with 5 in DFT.", "known_errors": "This kind of calculation missed its small check against measurements. In Si, r²SCAN binds neutral O 44% and neutral B 90% more strongly than measured, and neutral Au 53% more weakly, though measurements average over sites. A weaker check of sites, mostly against images of nitride alloys, passed with 9 of 10: in eight cases in GaN, AlN and diamond (four from one experiment) r²SCAN puts the solute on the observed side of the core, as its size alone would, and in GaN it picks the dislocation that gathers more Al, but not the one that gathers more Mg. Binding energies in other hosts, and the charge levels, are unchecked. In 15 repeats, a cell with 1.8 times the atoms changed r²SCAN's binding by 0.025 eV (3%) on average, and by up to 0.08 eV (20%) for a charged dopant in GaAs. In 5, a longer line changed it by 0.016 eV (1%) on average. In 29 random cases, two searches from different seeds, one twice as wide and neither with exchanges of atoms, gave main values within 0.05 eV in 25. For a vacancy and an interstitial in SiC they differed by 0.6 and 0.7 eV (19 and 66%). In 6 cases the energy at some charge differed by over 0.1 eV, so the other charges and the levels are less sure. On 67 bindings in 14 semiconductors, r²SCAN in VASP differed by 0.024 eV (2%) on average, and at most by 0.18 eV (43%), for Cu in InP. That leaves out five in which VASP ended in another spin state, and those in which it gave no value. In 58 tests of r²SCAN, PBEsol and RPBE on small cells, these settings gave forces within 0.5% of those at 600 eV with the default cores.", "doubts": ["A charged defect's binding here includes the electrostatic potential of a charged line, which depends on the distance to the other core, and in a real crystal on its screening.", "Some of these results are doubtful; see the notes after them."], "charge": {"at_the_core": 1, "in_the_perfect_crystal": 1}, "binding_energy_eV": {"r²SCAN": 0.6, "HSE06": 0.61, "dielectric-dependent r²SCAN hybrid": 0.61}, "agreement": "All find attraction. They span 0.01 eV, or 2% of their mean size.", "by_charge": {"+1": {"r²SCAN at the core": "4 P at 2.31–2.32 Å, 0.0 μB", "r²SCAN in the perfect crystal": "4 P at 2.38–2.39 Å, 0.0 μB", "binding_eV": {"r²SCAN": 0.6, "HSE06": 0.61}}, "0": {"r²SCAN at the core": "leaves electrons in a band", "r²SCAN in the perfect crystal": "4 P at 2.43 Å, 1.0 μB, and metastable, as freeing carriers to a band gains 0.32 eV"}, "−1": {"r²SCAN at the core": "3 P at 2.31–2.48 Å, 0.0 μB, but not stable while the clean core is neutral, so the core itself may hold these carriers", "r²SCAN in the perfect crystal": "3 P at 2.43 Å, 0.0 μB, and metastable, as freeing carriers to a band gains 1.12 eV"}}, "charge_levels": {"about": "Transitions between the charges that count, in eV above the perfect crystal's valence edge, so with no shallow, hydrogen-like ones. HSE06 has only the charges that r²SCAN makes stable in or near its gap, at the core or in the crystal. The core's are given only within the window in which the clean core stays neutral, as judged by the clean array's bands and by opening a bond to trap two carriers.", "r²SCAN": {"crystal's_gap": 1.03, "in_the_perfect_crystal": "none found", "window": [0.37, 0.61], "at_the_core": "none found", "binding_eV_with_the_Fermi_level_at_the_window's_ends": [0.6, 0.6]}, "HSE06": {"crystal's_gap": 1.36, "in_the_perfect_crystal": "none found", "window": [0.44, 0.91], "at_the_core": "none found", "binding_eV_with_the_Fermi_level_at_the_window's_ends": [0.61, 0.61]}}, "by_place": {"about": "r²SCAN's binding at each unlike place that it relaxed, with the charge +1 there and in the perfect crystal. ", "columns": ["x from the core's middle (Å)", "y", "the clean site's volume (% over the crystal's)", "nearest atoms", "binding (eV)"], "rows": [[0.0, 4.7, -8.1, "4 P at 2.31–2.32 Å", 0.6], [-1.7, 1.7, -5.1, "4 P at 2.26–2.43 Å", 0.23], [-10.2, 7.1, -0.2, "4 P at 2.35–2.40 Å", 0.02, "between the dislocations"], [9.6, 1.1, 0.7, "4 P at 2.32–2.47 Å", -0.06], [0.0, -4.6, 14.6, "4 P at 2.42–2.56 Å", -1.07]]}, "structures_in_r²SCAN": {"about": "Of the main states. Atoms are given in Å from the guest, with z along the line, and at the core y normal to {001}. The crystal's nearest neighbours are 2.56 Å apart. A Löwdin charge depends on its basis, and suits only a comparison of the two places.", "clean_core": {"period_ang": 4.18, "in_8.35_ang_of_line": {"rings_of_3_4_5_or_7_atoms": {"5": 4, "7": 4}, "atoms_without_their_four_usual_neighbours": {"P bonded to 3 In and 1 P": 4}}, "shortest_and_longest_bonds_ang": {"In–P": [2.47, 2.72], "P–P": [2.23, 2.23]}, "least_and_greatest_bond_angle_deg": [92, 129]}, "at_the_core": {"ang_from_the_core's_middle": 4.7, "side": "the extra half-plane's (compressed)", "clean_site's_Voronoi_volume_percent_over_the_crystal's": -8.1, "clean_site's_neighbours": {"P": 4}, "electron's_potential_energy_at_the_clean_site_over_the_far_atoms'_eV": 0.08, "nearest_atoms": "4 P at 2.31–2.32 Å", "ang_off_its_site": 0.04, "host_atoms_that_moved_over_0.3_bonds": 0, "Lowdin_charge_e": 0.37, "moment_added_to_the_cell_muB": 0.0, "charge_correction_eV": 0.06, "atoms": ["Ge 0.00 0.00 0.00", "P 1.94 1.25 0.00", "P -1.94 1.25 0.00", "P 0.00 -1.25 1.95", "P 0.00 -1.25 -1.95", "In 3.96 -0.30 0.00", "In -3.95 -0.30 0.00", "In -2.07 2.72 -2.09", "In 2.07 2.72 2.09", "In -2.07 2.72 2.09", "In 2.07 2.72 -2.09", "In 1.78 -3.01 2.04", "In -1.78 -3.01 -2.04", "In 1.78 -3.01 -2.04", "In -1.78 -3.01 2.04", "In 0.00 0.06 -4.14", "In 0.00 0.06 4.14", "P 1.12 -4.43 0.00", "P -1.12 -4.44 0.00"]}, "in_the_perfect_crystal": {"nearest_atoms": "4 P at 2.38–2.39 Å", "ang_off_its_site": 0.0, "host_atoms_that_moved_over_0.3_bonds": 0, "Lowdin_charge_e": 0.35, "moment_added_to_the_cell_muB": 0.0, "charge_correction_eV": 0.06, "atoms": ["Ge 0.00 0.00 0.00", "P 0.00 2.38 0.00", "P -2.25 -0.80 0.00", "P 1.12 -0.79 1.95", "P 1.12 -0.79 -1.95", "In -1.21 3.36 2.10", "In -1.21 3.36 -2.10", "In -3.58 0.02 -2.10", "In -3.58 0.02 2.10", "In 3.60 0.02 2.05", "In 1.18 -3.40 2.05", "In 1.18 -3.40 -2.05", "In 3.60 0.02 -2.05", "In -2.37 -3.41 0.00", "In 2.42 3.37 0.00", "In -0.03 0.02 4.15", "In -0.03 0.02 -4.16"]}}, "notes_on_the_results": {"doubts": ["So whatever happens over about 5 Å from a core may owe more to the cell than to a lone dislocation."]}, "run_times": ["r²SCAN relaxation of the host alone in the dipole's cell, with a search for lower electronic states, in our DFT code (560 atoms): 52 s on one H200.", "a search of a defect's sites and shapes, with the learned potential PET-MAD, 2 runs (560 to 576 atoms): 169 to 271 s each on 16 vCPUs (AMD EPYC, Intel Xeon).", "r²SCAN relaxation of the defect in the dipole's cell, with a search for lower electronic states, in our DFT code, 13 runs (560 atoms): 47 to 177 s each on one H100.", "relaxations with a learned potential, and not DFT, 6 runs (560 to 576 atoms): 4 to 7 s each on one shared H100.", "HSE06 single point of the defect in the dipole's cell, with a search for lower electronic states, in our DFT code (560 atoms): 114 s on one H100.", "HSE06 single point of the host alone in the dipole's cell, with a search for lower electronic states, in our DFT code (560 atoms): 99 s on one H200.", "r²SCAN relaxation of carriers that the clean core traps, in the dipole's cell, with a search for lower electronic states, in our DFT code, 2 runs (560 atoms): 76 to 107 s each on one H200.", "dielectric-dependent r²SCAN hybrid single point of the defect in the dipole's cell, with a search for lower electronic states, in our DFT code (560 atoms): 142 s on one H100.", "dielectric-dependent r²SCAN hybrid single point of the host alone in the dipole's cell, with a search for lower electronic states, in our DFT code (560 atoms): 132 s on one H200.", "r²SCAN relaxation of the host alone in the perfect supercell, with a search for lower electronic states, in our DFT code (576 atoms): 46 s on one H100.", "r²SCAN relaxation of the defect in the perfect supercell, with a search for lower electronic states, in our DFT code, 5 runs (576 atoms): 50 to 162 s each on one H100.", "HSE06 single point of the defect in the perfect supercell, with a search for lower electronic states, in our DFT code, 2 runs (576 atoms): 120 to 152 s each on one H100.", "HSE06 single point of the host alone in the perfect supercell, with a search for lower electronic states, in our DFT code (576 atoms): 111 s on one H200.", "dielectric-dependent r²SCAN hybrid single point of the defect in the perfect supercell, with a search for lower electronic states, in our DFT code (576 atoms): 166 s on one H100.", "dielectric-dependent r²SCAN hybrid single point of the host alone in the perfect supercell, with a search for lower electronic states, in our DFT code (576 atoms): 148 s on one H200."]}